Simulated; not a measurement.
{"formula": "AgBiCuF6", "space_group": "C2/c", "property": "band gap", "method": {"name": "HSE06, without phonons or spin–orbit coupling, but for the values that name the coupling", "program": "dft", "known_error": "In our tests on 44 magnetic insulators of 3d metals, HSE06 missed the measured gap, mostly an edge of absorption, by 0.7 eV on average, and was usually too wide."}, "notes": ["HSE06's band edges were sought on its k-mesh, at points where the ground state's bands lie at or near their edges, and where its own levels pointed to a narrower gap. So a place that symmetry doesn't fix is usually taken from those bands, and is only rough.", "Excitations within a partly filled d shell can absorb light far below this gap.", "That is with the moments along c, and is only an estimate, since a magnet's band edges may be other states in the two methods.", "Coordinates of k are in the reciprocal axes of the conventional cell.", "The remaining notes are on the crystal's structure and ground state.", "r²SCAN can choose the wrong magnetic order, or give one to a crystal that really has none."], "values": {"band_gap_eV": 3.4, "gap_type": "indirect, but nearly direct", "valence_top_at": "near k = (0.33, 0, 0.27)", "conduction_bottom_at": "zone-boundary point k = (0.5, 0.5, −0.5)", "least_direct_gap_eV": 3.43, "least_direct_gap_at": "near k = (0.33, 0, 0.27)", "band_gap_with_spin_orbit_eV": 3.36, "sizes_of_the_largest_moments_within_atomic_spheres_μB": {"Cu": 0.82}}, "structure": {"cell": {"a": 5.867, "b": 10.082, "c": 9.24, "beta": 90.65}, "sites": [["Ag", "4a", 0, 0, 0], ["Bi", "4e", 0, 0.333, 0.25], ["Cu", "4e", 0, 0.6687, 0.25], ["F", "8f", 0.1366, 0.4955, 0.6344], ["F", "8f", 0.1603, 0.181, 0.6299], ["F", "8f", 0.234, 0.1703, 0.1347]], "relaxed_in": "r²SCAN", "starting_structure": "a calculated one from the Alexandria database"}, "ground_state": {"method": "r²SCAN", "program": "dft", "energy_above_hull_meV_per_atom": 105, "band_gap_eV": 1.03, "band_gap_with_spin_orbit_eV": 1.0, "magnetic_order": "antiferromagnetic"}, "notes_on_the_results": {"notes": ["The gap with spin–orbit coupling is HSE06's, less the 0.04 eV that the coupling takes from the gap in r²SCAN on this structure.", "The remaining notes are on the crystal's structure and ground state.", "The crystal's relaxation began in space group P-31c with 18 atoms in the primitive cell, and didn't keep that symmetry."]}, "run_times": {"this_property": ["HSE06 single point with band energies (18 atoms, 24 k-points, bands at 4 k-points, spin-polarised): 54 s on 16 vCPUs (AMD EPYC)."]}}